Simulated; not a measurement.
{"formula": "C14H11ClF3N", "space_group": "P-1", "property": "orbital make-up of the electronic states", "method": {"name": "r²SCAN+rVV10, with Löwdin's projections of the states", "program": "our DFT code", "known_error": "In our tests on 61 crystals, our DFT code and VASP agreed within 0.05 eV on a centre and 1 point on a share nine times in ten, but another choice of orbitals often changes a share by 10 to 60% of itself, and typically moves a centre by 0.1 eV, or by 0.3 for an early metal's d and 0.7 for a metal's p."}, "notes": ["Our DFT code projects the states on free atoms' orbitals, made orthogonal by Löwdin's method, and our own script averages over energy, so counts and shares are approximate.", "A shell's centre is the mean energy of the middle 80% of its filled states, over all its element's atoms, and its marks are the means around their 10% and 90% points. Its count includes its share of the bonds, so a formally empty shell has one too.", "Energies are from the valence-band top, and states are counted down to −12 eV. A shell may have gaps between its marks, so its centre is a mean and needn't be a level. Weight in a distant band can pull a mark far out, and the centre too.", "The shares of the highest filled and the lowest empty state are means over any states that are degenerate with them. Those within 0.3 eV can differ, since a flatter band nearby can outweigh that state.", "The rest of the states lies in shells that aren't named, such as most elements' outer s, or in no orbital, as between the atoms.", "The remaining notes are on the crystal's structure and ground state.", "In a crystal of molecules, the gap in r²SCAN+rVV10 was typically 35 to 45% narrower than by G₀W₀ in our tests."], "caution": "Some of these results are doubtful; see the notes after them.", "values": {"filled_shells": {"C 2p": {"electrons_per_atom": 2.7, "centre_eV": -5.19, "lower_mark_eV": -10.0, "upper_mark_eV": -1.4}, "H 1s": {"electrons_per_atom": 0.7, "centre_eV": -6.14, "lower_mark_eV": -10.1, "upper_mark_eV": -3.4}, "N 2p": {"electrons_per_atom": 3.5, "centre_eV": -6.94, "lower_mark_eV": -11.2, "upper_mark_eV": -2.7}, "Cl 3p": {"electrons_per_atom": 5.7, "centre_eV": -0.34, "lower_mark_eV": -0.8, "upper_mark_eV": -0.1}, "F 2p": {"electrons_per_atom": 5.2, "centre_eV": -6.24, "lower_mark_eV": -9.8, "upper_mark_eV": -4.4}}, "shares_within_0.3_eV_of_the_valence_band_top_percent": {"Cl 3p": 71, "C 2p": 27, "N 2p": 1, "the rest": 1}, "shares_within_0.3_eV_of_the_conduction_band_bottom_percent": {"C 2p": 84, "N 2p": 11, "F 2p": 1, "Cl 3p": 1, "the rest": 3}, "shares_of_the_highest_filled_state_percent": {"Cl 3p": 90, "C 2p": 8, "the rest": 1}, "shares_of_the_lowest_empty_state_percent": {"C 2p": 84, "N 2p": 11, "F 2p": 1, "Cl 3p": 1, "the rest": 3}}, "structure": {"cell": {"a": 4.919, "b": 7.336, "c": 16.857, "alpha": 91.68, "beta": 91.49, "gamma": 93.91}, "sites": [["C", "2i", 0.0345, 0.2205, 0.31], ["C", "2i", 0.0253, 0.4267, 0.6319], ["C", "2i", 0.0707, 0.5756, 0.1095], ["C", "2i", 0.0617, 0.9471, 0.1274], ["C", "2i", 0.1202, 0.3315, 0.9306], ["C", "2i", 0.1575, 0.4656, 0.4054], ["C", "2i", 0.1458, 0.6717, 0.7276], ["C", "2i", 0.1856, 0.2884, 0.3767], ["C", "2i", 0.1822, 0.4936, 0.6985], ["C", "2i", 0.2545, 0.8599, 0.1696], ["C", "2i", 0.2618, 0.6693, 0.1619], ["C", "2i", 0.3655, 0.1668, 0.4205], ["C", "2i", 0.3758, 0.3791, 0.7357], ["C", "2i", 0.4559, 0.5637, 0.203], ["H", "2i", 0.057, 0.0823, 0.2879], ["H", "2i", 0.0454, 0.0932, 0.1288], ["H", "2i", 0.0668, 0.4286, 0.101], ["H", "2i", 0.0484, 0.289, 0.6089], ["H", "2i", 0.2761, 0.5191, 0.4569], ["H", "2i", 0.2662, 0.079, 0.95], ["H", "2i", 0.2578, 0.7259, 0.7805], ["H", "2i", 0.2766, 0.3958, 0.9703], ["H", "2i", 0.4035, 0.9421, 0.206], ["H", "2i", 0.3819, 0.2415, 0.7101], ["H", "2i", 0.4606, 0.4248, 0.1792], ["N", "2i", 0.1212, 0.1495, 0.9204], ["Cl", "2i", 0.4147, 0.7861, 0.937], ["F", "2i", 0.2399, 0.0928, 0.4835], ["F", "2i", 0.4388, 0.0253, 0.3745], ["F", "2i", 0.4032, 0.7436, 0.5507]], "relaxed_in": "r²SCAN+rVV10", "starting_structure": "a measured one from the Crystallography Open Database"}, "ground_state": {"method": "r²SCAN+rVV10", "program": "our DFT code", "energy_above_hull_meV_per_atom": 221, "magnetic_order": "none"}, "notes_on_the_results": {"notes": ["What a shell has below the lowest energy that is counted, as in the 2s bands of N, O and F, is left out, so its count can be short. That limit may run through a band here, so the marks and centres of H 1s and N 2p may depend on it.", "The remaining notes are on the crystal's structure and ground state.", "Its volume ends 5% smaller than in the measured structure from which it began. The calculation leaves out thermal and zero-point expansion."]}, "run_times": {"this_property": ["Our DFT code, r²SCAN+rVV10 single point with density of states (60 atoms, 60 k-points, 384-point k-mesh for the density of states): 2.2 min on 16 vCPUs (AMD EPYC)."]}}